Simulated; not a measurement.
{"formula": "CaHfBi2", "space_group": "R-3m", "property": "Bader charges", "method": {"name": "r²SCAN+rVV10, with Bader's analysis of the density", "program": "our DFT code", "known_error": "In our tests on over 100 crystals, our DFT code's and VASP's mean charges of an element differed by 0.01 e in the median, and by about 0.3 e at most, in perchlorates, where our DFT code's match a calculation with all the electrons."}, "notes": ["A Bader charge is not an oxidation state: in a salt it's usually smaller, and in an alloy it also counts how the atoms share the space.", "Our own script averages the atoms' charges, and gives any maximum of the density on a bond between two like atoms of a non-metal or metalloid to those atoms.", "Electrons between the atoms, as in an electride, count as an atom's unless the density has a maximum there.", "The values leave out spin–orbit coupling."], "values": {"mean_charges_e": {"Ca": 1.38, "Hf": 1.57, "Bi": -1.48}, "mean_basin_volumes_Å3": {"Ca": 15.0, "Hf": 17.2, "Bi": 42.4}}, "structure": {"cell": {"a": 4.277, "c": 22.177}, "sites": [["Ca", "3a", 0, 0, 0], ["Hf", "3b", 0, 0, 0.5], ["Bi", "6c", 0, 0, 0.2426]], "relaxed_in": "r²SCAN+rVV10", "starting_structure": "a calculated one from the Alexandria database"}, "ground_state": {"method": "r²SCAN+rVV10", "program": "our DFT code", "energy_above_hull_meV_per_atom": 0, "magnetic_order": "none"}, "notes_on_the_results": {"notes": ["The remaining notes are on the crystal's structure and ground state.", "Spin–orbit coupling takes the ground state's density of states at the Fermi level from 0.19 to 0.23 per eV per atom."]}, "run_times": {"this_property": ["Our DFT code, r²SCAN+rVV10 single point with Bader charges (4 atoms, 2,048 k-points): 23 s on 4 vCPUs (AMD EPYC)."]}}